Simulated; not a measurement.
{"formula": "Rb4CdV5O15Cl", "space_group": "P4", "property": "surface energy and band edges", "of": {"face": "(1 2 1)", "terminations": ["2 O (out of CdO2), with O at 0.12 Å, O at 0.23 Å and O at 0.65 Å beneath it as cut", "O, with Cd (out of CdO2) at 0.45 Å and O at 1.29 Å beneath it as cut"]}, "method": {"name": "r²SCAN on a slab", "program": "dft"}, "notes": ["The cut isn't flat, but goes round some atoms.", "The cut breaks 12.0 Rb–O (2.89 to 3.76 Å), 2.1 V–O (1.80 to 1.87 Å), 1.4 Cd–O (2.23 Å), 1.4 Rb–Cl (3.37 Å) and 0.7 Cd–Cl (2.99 Å) bonds per nm², for the two new faces together.", "The slab's two sides differ, so its energy and stress are their means, and any pair of numbers is in the order of the terminations.", "The slab is bare and stoichiometric. A learned potential (PET-OMat) chose its cut.", "The remaining notes are on the crystal's structure and ground state.", "In our tests on thirteen oxides of pentavalent V, the gap in r²SCAN was from 13% narrower than the measured one to 30% wider, and more often wider."], "caution": "Some of these results are doubtful; see the notes after them.", "structure": {"cell": {"a": 9.14, "c": 5.579}, "sites": [["Rb", "4d", 0.164, 0.325, 0], ["Cd", "1a", 0, 0, 0.5659], ["V", "1b", 0.5, 0.5, 0.5464], ["V", "4d", 0.1426, 0.6175, 0.5212], ["O", "1b", 0.5, 0.5, 0.2626], ["O", "2c", 0, 0.5, 0.6338], ["O", "4d", 0.1135, 0.7865, 0.624], ["O", "4d", 0.1415, 0.6155, 0.2285], ["O", "4d", 0.3097, 0.5529, 0.6354], ["Cl", "1a", 0, 0, 0.1016]], "relaxed_in": "r²SCAN", "starting_structure": "a measured one from the Crystallography Open Database", "slab": {"atoms": 156, "thickness_A": 19.8, "surface_cell": {"a": 10.71, "b": 14.08, "gamma": 110.3}}}, "values": {"mean_surface_energy_J_per_m2": null, "ionisation_energy_eV": null, "electron_affinity_eV": null}, "ground_state": {"method": "r²SCAN", "program": "dft", "energy_above_hull_meV_per_atom": 0, "magnetic_order": "none"}, "notes_on_the_results": {"notes": ["Those differ slightly, which adds to the error of any difference between the runs, and can by itself fail a check.", "As cut, the slab has an electric field inside, from a polar cut or from charge that passes between its sides, and it wasn't relaxed. Another termination of this face needn't have one. Such a field tilts a slab's levels, and makes its energy depend on its thickness. So its figures are unreliable, and none is given as a value."], "on_the_method": {"known_error": "None applies, since it gives no value."}}, "run_times": {"this_property": ["The learned potential PET-OMat, first guess at the structure, which DFT may not use (26 atoms): 13 s on 4 vCPUs (AMD EPYC).", "The learned potential PET-OMat, screening and relaxations of candidate slabs, 6 runs (at most 128 atoms): from 2.4 min (1 face) to 13 min (12 faces) on 16 vCPUs, summing to 33 min.", "r²SCAN single point, 2 runs (78 atoms, cell with vacuum): 10 min (9 k-points) and 37 min (36 k-points) on 16 vCPUs (Intel Xeon).", "r²SCAN single point, 6 runs (26 atoms): from 37 s (45 k-points) to 82 s (42 k-points) on 4 vCPUs (Intel Xeon), summing to 5.9 min.", "r²SCAN single point, 22 runs: from 47 s (78 atoms, 12 k-points, cell with vacuum) to 40 min (156 atoms, 24 k-points, cell with vacuum) on 16 vCPUs, summing to 3.4 h.", "r²SCAN single point with band energies, 2 runs (26 atoms, bands at 1 k-point): 22 s (16 k-points) and 36 s (36 k-points) on 4 vCPUs (Intel Xeon).", "HSE06 single point with band energies (26 atoms, 36 k-points, bands at 4 k-points): 89 s on 16 vCPUs (Intel Xeon).", "Together these used 76 vCPU-hours.", "These runs were for 9 cuts of its faces together."]}}